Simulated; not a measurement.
{"material": "amorphous Hf₈₂Sc₁₃Mg₅ oxide", "nominal_atomic_percent": {"Hf": 28.42, "Mg": 1.73, "O": 65.34, "Sc": 4.51}, "how_its_cells_were_made": "The learned potential PET-MAD-S 1.6 cooled 6 melts of about 99 atoms (starting temperature 4100 to 4500 K) at 96 to 290 K/ps, with its pressure corrected to DFT's, to 45% of their starting temperature, and then to 300 K in a few ps. VASP, in r²SCAN+rVV10 without spin, then relaxed each glass's atoms and volume at 0 K. Springs kept the hot anions from pairing. So fast a quench leaves more disorder than a real glass has, and the composition may really crystallise or unmix.", "cell": "Number 4 of 6. One cell's values scatter about the glass's.", "atoms_in_the_cell": {"Hf": 29, "Mg": 2, "O": 66, "Sc": 4}, "structure": {"method": "A learned potential's quench, last relaxed in r²SCAN+rVV10 by our DFT code.", "cubic_cell_side_angstrom": 10.745, "positions_angstrom": {"Hf": [[9.24, 6.65, 0.59], [7.17, 7.36, 3.09], [2.91, 6.16, 8.41], [0.17, 8.87, 3.22], [3.33, 2.56, 0.71], [8.41, 8.37, 5.88], [8.97, 4.76, 8.52], [5.9, 4.51, 0.78], [10.34, 8.24, 8.49], [1.8, 2.87, 7.91], [2.33, 0.65, 4.99], [5.93, 6.81, 8.23], [0.29, 1.39, 2.37], [2.73, 10.14, 0.6], [8.72, 3.68, 2.02], [10.05, 3.2, 4.76], [4.13, 6.27, 3.69], [4.0, 4.04, 5.9], [8.13, 0.34, 4.14], [7.29, 4.86, 5.57], [2.65, 9.51, 8.18], [5.26, 1.12, 6.04], [0.58, 4.09, 10.72], [7.96, 2.04, 7.11], [8.42, 9.73, 1.0], [4.44, 8.73, 5.73], [2.09, 7.09, 0.61], [6.74, 10.05, 8.25], [5.35, 7.65, 0.38]], "Mg": [[5.46, 3.17, 8.47], [10.36, 0.25, 6.91]], "O": [[9.65, 6.46, 9.28], [9.23, 1.27, 8.36], [8.63, 9.2, 7.8], [9.15, 1.92, 3.19], [6.28, 1.3, 8.17], [3.96, 6.51, 10.19], [7.05, 8.3, 1.24], [1.46, 7.37, 7.73], [4.02, 7.8, 7.75], [4.73, 3.55, 10.24], [5.99, 8.55, 9.42], [3.16, 0.11, 9.54], [7.12, 2.85, 1.04], [7.59, 3.34, 8.91], [0.97, 2.12, 4.15], [2.13, 8.54, 9.92], [6.41, 8.24, 6.74], [9.89, 10.46, 2.21], [7.51, 5.84, 7.42], [3.8, 2.57, 7.48], [2.44, 9.7, 6.14], [6.43, 1.47, 4.29], [5.44, 5.13, 4.84], [3.76, 2.2, 5.03], [6.55, 6.01, 10.11], [7.92, 5.6, 1.9], [1.28, 8.75, 1.53], [6.17, 3.17, 6.39], [7.31, 0.25, 2.18], [9.83, 9.69, 5.06], [5.5, 6.24, 1.99], [1.65, 5.61, 9.9], [5.38, 7.84, 4.06], [7.95, 6.63, 4.81], [9.28, 1.48, 5.65], [8.21, 4.02, 4.04], [0.31, 6.05, 1.17], [2.92, 4.74, 4.36], [2.28, 4.69, 7.07], [9.57, 8.57, 10.47], [8.91, 3.86, 6.57], [7.67, 10.72, 10.15], [9.23, 4.54, 0.03], [4.77, 10.22, 7.28], [1.94, 3.77, 1.49], [4.75, 5.23, 7.7], [4.25, 0.81, 1.32], [9.97, 2.26, 0.67], [7.24, 0.13, 6.24], [3.91, 8.63, 1.22], [1.75, 1.09, 1.05], [0.63, 9.9, 8.17], [0.75, 7.14, 3.94], [0.01, 3.79, 8.64], [2.04, 2.84, 9.85], [0.35, 4.83, 5.12], [2.78, 6.27, 2.25], [9.97, 7.32, 6.61], [9.23, 7.92, 2.31], [3.19, 7.19, 5.26], [4.75, 3.41, 2.04], [7.6, 9.11, 4.08], [4.33, 10.53, 4.75], [1.43, 10.5, 3.46], [10.54, 3.88, 2.72], [1.26, 1.42, 6.67]], "Sc": [[1.03, 6.58, 5.83], [5.8, 1.55, 2.37], [1.28, 5.15, 3.16], [8.42, 1.85, 10.12]]}}, "density": {"method": "The volume that VASP's r²SCAN+rVV10 gave after the learned potential's quench.", "known_error": "It was 4% from the measured density (root mean square) in 45 oxide glasses and dense films.", "g_per_cm3": 8.65}, "thermal_conductivity": {"method": "Calculated by the harmonic theory of Allen and Feldman, in r²SCAN+rVV10 without spin, by our plane-wave PAW DFT code. That relaxed the cell's atoms again at its volume, to 0.003 eV/Å, and found its force constants by perturbation theory, at 500 eV and Γ. They were interpolated to 4×4×4 wavevectors, with the long-ranged forces of the Born charges. A mode's diffusivity sums its couplings to the others by the heat flux, and we gave that sum's delta function a Gaussian's standard deviation of 1.1 meV, which is four spacings of the lower half of the modes. The modes have Bose–Einstein statistics, and the structure is frozen at every temperature. Anharmonicity, the long free paths of sound waves, any electrons' heat and a film's interfaces are left out.", "known_error": "It usually reads low, and it failed its check on films. For about 55 bulk oxide glasses at room temperature, it gave a median 0.8 of the measured value, and 0.65 to 1.1 for eight in ten. About a quarter of those were measured as diffusivities, which we multiplied by our own heat capacities. For 19 oxide and nitride films the median was 0.8 too, but that range was 0.5 to 1.6, and it predicted the changes between one laboratory's films no better than assuming none. In–Zn and In–Ga–Zn oxides read 0.45 to 0.75, and no oxide of Hf or Zr could be checked. Other temperatures are nearly unchecked, and the cold values can be much lower still, as Si₃N₄'s was at 100 K.", "at_300_k_w_per_m_k": 0.858, "along_x_y_and_z_at_300_k_w_per_m_k": [0.849, 0.877, 0.848], "by_temperature_w_per_m_k": {"100 K": 0.414, "150 K": 0.576, "200 K": 0.701, "250 K": 0.792, "300 K": 0.858, "400 K": 0.94, "500 K": 0.986, "600 K": 1.01}}, "dielectric_response": {"method": "Perturbation theory in r²SCAN+rVV10 by our DFT code, on a shifted 2×2×2 mesh, with the ions' part from the harmonic modes at Γ. One soft mode can dominate that part in a cell.", "known_error": "These weren't themselves checked against measurements. In 356 oxide cells both constants were a median 2% above those of a method in VASP, whose static constant erred by about 25% against measured oxides. That one was 1.6 to 1.8 times too high for five of nine films with much La or Zr, and only 0.4 to 0.6 of the four highest measured constants, those of Nb₂O₅, SrTa₂O₆, LaLuO₃ and a bismuth borate.", "electronic_dielectric_constant": 4.29, "static_dielectric_constant": 18.3, "mean_born_charges_e": {"Hf": 4.89, "Mg": 2.25, "O": -2.45, "Sc": 3.88}}, "notes_on_the_results": {"remarks": ["3 of the 6 melts showed Bragg peaks at first, and ended amorphous only when cooled again, faster."]}, "run_times": ["r²SCAN+rVV10 relaxation, perturbation theory with a field and Allen–Feldman sums in our DFT code (101 atoms): 965 s on 16 vCPUs (AMD EPYC)."]}